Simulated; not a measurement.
{"formula": "CsLiRuCl6", "space_group": "P312", "property": "magnetic ground state among collinear orders", "method": {"name": "r²SCAN+rVV10", "program": "dft", "known_error": "On insulators without a U in our tests, it told rightly whether a magnet has a net moment or is an antiferromagnet in 124 of 135, missed measured ordered moments by 0.4 μB on average, and gave an order to 9 of 22 that really have none. Its competing phases and elements may have used any of our builds. Put on one zero, their energies agreed within 0.13 meV per atom in nine of ten, but about one magnetic run in fifty ended in another state."}, "notes": ["The moments are spins alone, and a site's is that within a sphere whose radius is about 0.4 of its atom's shortest bond. That holds only a third to three quarters of a 4d or 5d ion's spin.", "Without a U, the gap in r²SCAN+rVV10 of a compound with moments on an open d shell can be several times too narrow."], "caution": "Some of these results are doubtful; see the notes after them.", "structure": {"cell": {"a": 6.293, "c": 7.744}, "sites": [["Cs", "1a", 0, 0, 0], ["Li", "1d", "1/3", "2/3", 0.5], ["Ru", "1f", "2/3", "1/3", 0.5], ["Cl", "6l", 0.3757, 0.0206, 0.6749]], "relaxed_in": "r²SCAN+rVV10", "starting_structure": "a calculated one from the Alexandria database"}, "values": {"magnetic_order": "ferromagnetic", "kind_of_order_is_decided_in_this_method": false, "net_moment_μB_per_formula_unit": 2.0, "magnetisation_T": 0.088, "site_moments_μB": {"Ru": 1.33, "Cl": 0.05}, "list_of_orders": [{"order": "spins opposed in none of the Ru–Ru pairs at 6.29 Å and all at 7.74 Å", "energy_meV_per_magnetic_atom": -0.2}, {"order": "spins opposed in none of the Ru–Ru pairs at 6.29 Å and half at 7.74 Å", "energy_meV_per_magnetic_atom": -0.1}, {"order": "parallel spins", "energy_meV_per_magnetic_atom": 0}, {"order": "spins opposed in 2/3 of the Ru–Ru pairs at 6.29 Å and none at 7.74 Å", "energy_meV_per_magnetic_atom": 2.7}]}, "ground_state": {"method": "r²SCAN+rVV10", "program": "dft", "energy_above_hull_meV_per_atom": 68}, "notes_on_the_results": {"notes": ["By their coarse meshes of k-points, the list's energies can be several meV off.", "The magnetic order is undecided, since the lowest states are too close to rank with confidence. One of them has opposed spins and no net moment, and the values are for another.", "No state is clearly lower than this one, of those found from six collinear starts. The list's distances and energies, per Ru, are from rougher runs with fewer k-points, on the structure relaxed from parallel spins. With the full k-points, and relaxed only where that promised a gain, the best other state lies 0.2 meV per Ru lower. That is so slight that parallel spins are shown by convention. The list leaves out further states, from +2.7 up.", "The ground state leaves out spin–orbit coupling, which is strong on Ru, and can change or remove the moments, and with them the order and any gap."]}}